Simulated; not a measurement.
{"formula": "RbCrV2O7", "space_group": "P2/c", "property": "electronic permittivity and Born charges", "method": {"name": "HSE06 perturbation theory, with the ions held, on the structure from r²SCAN+U (U = 1 eV on Cr and 1 eV on V), in its magnetic order", "program": "dft", "known_error": "In our tests of HSE06 on 15 magnetic insulators, beside four in which it gave no value or didn't finish, the electronic permittivity was typically 6% from the measured one, and no crystal's mean error was much over 10%, except in two compounds of Eu, whose values were 20 and 51% too high."}, "notes": ["The indices and the reflectance, at normal incidence, hold well below the gap and above the vibrations, and the polarisability is by Clausius and Mossotti's relation. A single permittivity is a mean over directions, and the single index and the reflectance follow from the mean electronic permittivity. The principal indices are listed lowest first, and the birefringence is their spread.", "Tensors have x along a and y in the plane of a and b, and a Born tensor is that of the atom at its site's listed position, with a row for each direction of the field. An element's sites are numbered in the structure's order.", "The structure's stability wasn't tested in HSE06.", "The remaining notes are on the crystal's structure and ground state.", "In our tests on oxides, the gap in r²SCAN with a U missed measured ones by 0.5 eV on average, and was about as often too wide as too narrow.", "r²SCAN+U can choose the wrong magnetic order, or give one to a crystal that really has none."], "caution": "The crystal's structure or ground state is in some doubt; see the notes after the results.", "structure": {"cell": {"a": 8.411, "b": 4.868, "c": 6.865, "beta": 101.07}, "sites": [["Rb", "2e", 0, 0.3911, 0.25], ["Cr", "2b", 0.5, 0.5, 0], ["V", "4g", 0.3305, 0.0036, 0.1239], ["O", "2f", 0.5, 0.7144, 0.25], ["O", "4g", 0.1543, 0.1231, 0.6219], ["O", "4g", 0.2966, 0.3219, 0.0214], ["O", "4g", 0.3886, 0.1593, 0.3882]], "relaxed_in": "r²SCAN+U (U = 1 eV on Cr and 1 eV on V)", "starting_structure": "a calculated one from the Materials Project"}, "values": {"electronic_permittivity": 4.11, "refractive_index": 2.03, "principal_refractive_indices": [1.849, 2.098, 2.122], "birefringence": 0.273, "reflectance_below_the_gap": 0.115, "electronic_polarisability_Å3_per_formula_unit": 16.8, "electronic_permittivity_tensor": [[3.51, 0, -0.29], [0, 4.5, 0], [-0.29, 0, 4.31]], "born_charges_e": [{"site": "Rb", "mean": 1.46, "tensor": [[1.8, 0, 0.14], [0, 1.38, 0], [0.15, 0, 1.18]]}, {"site": "Cr", "mean": 3.17, "tensor": [[1.98, 0.02, -0.23], [0.67, 4.69, 0.42], [-0.75, -0.06, 2.83]]}, {"site": "V", "mean": 4.29, "tensor": [[3.22, 0.43, -0.72], [-0.16, 4.38, 0.01], [-0.48, 0.36, 5.28]]}, {"site": "O1", "mean": -2.17, "tensor": [[-0.94, 0, 0.02], [0, -2.69, 0], [-0.13, 0, -2.88]]}, {"site": "O2", "mean": -1.48, "tensor": [[-2.48, 0.81, 0], [0.9, -1.13, 0.19], [0.14, 0.05, -0.83]]}, {"site": "O3", "mean": -1.76, "tensor": [[-0.99, -0.5, 0.3], [-0.51, -2.95, 0.7], [0.32, 0.89, -1.33]]}, {"site": "O4", "mean": -2.28, "tensor": [[-1.16, -0.27, 0.46], [-0.46, -1.99, -0.2], [0.38, -0.45, -3.69]]}]}, "ground_state": {"method": "r²SCAN+U", "program": "dft", "energy_above_hull_meV_per_atom": 4, "magnetic_order": "ferromagnetic", "kind_of_order_is_decided_in_this_method": false}, "notes_on_the_results": {"notes": ["The remaining notes are on the crystal's structure and ground state.", "The magnetic order is undecided, since the lowest states are too close to rank with confidence."]}, "run_times": {"this_property": ["HSE06 single point (22 atoms, 18 k-points, spin-polarised): 18 s on 16 vCPUs (AMD EPYC).", "HSE06 DFPT permittivity and Born charges with their ground state (22 atoms, 18 k-points, further k-points of its own for the field's response, spin-polarised): 3.8 min on 32 vCPUs (AMD EPYC).", "Together these used 2.1 vCPU-hours."]}}